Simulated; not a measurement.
{"formula": "CdCl2", "space_group": "R-3m", "property": "relaxed structure and ground state", "method": {"name": "rev-vdW-DF2", "program": "VASP 6.6.1", "in_general": "The crystal is relaxed with density functional theory in VASP, a plane-wave PAW code, using rev-vdW-DF2, a nonlocal van der Waals functional, with spin. DFT starts from a learned potential's guess (PET-MAD or PET-OMat) where that lies near the starting structure, and from the starting structure too where the guess goes far. A few collinear magnetic orders are tried wherever a moment survives, and the relaxation keeps the starting symmetry unless such an order lowers it. All this is at 0 K, for perfectly ordered crystals, without zero-point energy, spin–orbit coupling or a Hubbard U. VASP gives the energies, forces and stresses, and our own optimiser moves the atoms and the cell, with the stress corrected for the finite cutoff."}, "structure": {"cell": {"a": 3.852, "c": 17.533}, "sites": [["Cd", "3a", 0, 0, 0], ["Cl", "6c", 0, 0, 0.2509]], "relaxed_in": "rev-vdW-DF2", "starting_structure": "a measured one from the Crystallography Open Database", "before_relaxation": {"space_group": "R-3m", "cell": {"a": 3.853, "c": 17.458}, "sites": [["Cd", "3a", 0, 0, 0], ["Cl", "6c", 0, 0, 0.25]]}}, "values": {"volume_Å3_per_atom": 25.03, "density_g_per_cm3": 4.05, "formation_energy_eV_per_atom": -1.243, "band_gap_eV": 3.31, "least_direct_gap_eV": 3.51, "magnetic_order": "none"}, "measured": ["Measured at an unlisted temperature: a = 3.853 Å and c = 17.458 Å (Zeitschrift für Kristallographie 74, 546, 1930; COD 1011332). Cells that old were often given in kX units, and so may be 0.2% too short. The relaxed volume is 0.4% larger. In the measured cell, the relaxed fractional coordinates put every atom within 0.02 Å of its measured place."], "notes_on_the_results": {"notes": ["Relaxed CdCl₂: space group R-3m, 3 atoms in the primitive cell, 25.03 Å³ per atom, 4.05 g/cm³", "Neighbours: Cd has 6 Cl at 2.65 Å [CdCl₆ octahedron, angles 87 to 93°]. Cl has 3 Cd at 2.65 Å. The shortest Cd–Cd distance is 3.85 Å.", "The strongest bonds, judged by their lengths, form layers, and the shortest contact between those is Cl–Cl at 3.70 Å.", "Formation energy: −1.243 eV per atom, from hcp Cd (space group P6_3/mmc) and Cl₂ molecules.", "Magnetism: no moments survive from a start with parallel spins.", "Band gap (rev-vdW-DF2): 3.31 eV, indirect, from the zone-boundary point k = (0, 0.5, 1) to Γ. The least direct gap is 3.51 eV, at Γ. Here k is in the reciprocal axes of the conventional cell."]}, "run_times": {"this_calculation": ["VASP, rev-vdW-DF2 single point (3 atoms, 64 k-points, spin-polarised, light settings): 15 s on 16 vCPUs (AMD EPYC).", "The learned potential PET-OMat, finite-difference Hessian to precondition DFT's relaxation, 2 runs (3 atoms): 8 to 10 s each on 4 vCPUs (Intel Xeon).", "VASP, rev-vdW-DF2 relaxation, 2 runs (3 atoms): 53 s (256 k-points, 3 steps) and 57 s (64 k-points, 5 steps) on 16 vCPUs.", "VASP, rev-vdW-DF2 single point with band energies (3 atoms, 108 k-points, bands at 107 k-points): 29 s on 16 vCPUs (Intel Xeon).", "Together these used 42 vCPU-minutes."]}}